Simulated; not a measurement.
{"formula": "ErIrSn", "space_group": "P-62m", "property": "plasma frequency and Fermi velocity", "method": {"name": "r²SCAN", "program": "Our DFT code and BoltzTraP2 26.3.1", "known_error": "In our tests on 28 metals, its plasma frequencies missed the measured ones by 13% in the median and were mostly too high, most of all in the magnets Fe and FeSn, at 1.7 and 2.6 times the measured."}, "notes": ["BoltzTraP2 interpolated the bands from 260 irreducible k-points. The sums over the Fermi surface are at 300 K, without spin–orbit coupling. The plasma frequency is Drude's, unscreened. All electrons are taken to have one mean free path λ, which isn't calculated. Correlations that make electrons heavier are left out.", "The remaining notes are on the crystal's structure and ground state.", "Er is calculated as trivalent, with its 4f electrons held in the core, so their moment and levels are left out. Its PAW file is pslibrary's, regenerated with an added f projector that was set by agreement with VASP.", "The ground state's values with spin–orbit coupling are our DFT code's without it, plus the changes that VASP finds in r²SCAN, since our DFT code can't add it with our PAW files that hold 4f electrons in the core."], "caution": "The crystal's structure or ground state is in some doubt; see the notes after the results.", "structure": {"cell": {"a": 7.452, "c": 3.853}, "sites": [["Er", "3f", 0.4044, 0, 0], ["Ir", "1a", 0, 0, 0], ["Ir", "2d", "1/3", "2/3", 0.5], ["Sn", "3g", 0.7379, 0, 0.5]], "relaxed_in": "r²SCAN", "starting_structure": "a calculated one from the Materials Project"}, "values": {"plasma_frequency_eV": 3.51, "rms_fermi_velocity_1e5_m_per_s": 3.8, "resistivity_times_mean_free_path_1e-16_ohm_m2": 17.8, "lowest_plasma_frequency_eV": 2.95, "highest_plasma_frequency_eV": 4.43, "resistivity_times_mean_free_path_along_best_axis_1e-16_ohm_m2": 11.1, "resistivity_times_mean_free_path_along_worst_axis_1e-16_ohm_m2": 25.5}, "ground_state": {"method": "r²SCAN", "program": "our DFT code", "energy_above_hull_meV_per_atom": 0, "magnetic_order_without_4f_moments": "none"}, "notes_on_the_results": {"notes": ["The plasma frequency is 2.95 eV in the ab plane and 4.43 along c, with a root mean square of 3.51. On their own k-mesh, these sums have 0.67 states per eV and atom at the Fermi level.", "The resistivity times λ is 25.5 × 10⁻¹⁶ Ω m² in the ab plane and 11.1 along c, with a harmonic mean of 17.8.", "The remaining notes are on the crystal's structure and ground state.", "Learned potentials relaxed some other structures of this formula and put them higher, and DFT didn't calculate them, so one may still be lower."]}, "run_times": {"this_property": ["Our DFT code, r²SCAN single point with band energies, 2 runs (9 atoms, 270 k-points): 27 s (bands at 56 k-points) and 33 s (bands at 108 k-points) on 4 vCPUs (AMD EPYC).", "Our DFT code, r²SCAN single point with band energies, 3 runs (9 atoms, 270 k-points): from 20 s (bands at 320 k-points) to 31 s (bands at 260 k-points) on 16 vCPUs (AMD EPYC), summing to 73 s.", "BoltzTraP2, band interpolation and Boltzmann transport, 3 runs (9 atoms, 6 bands): from 7 s (56 irreducible k-points) to 9 s (108 irreducible k-points) on 4 vCPUs (AMD EPYC), summing to 23 s.", "Together these used 25 vCPU-minutes."]}}